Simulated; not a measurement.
{"formula": "ZrVO4", "space_group": "P2_1/c", "property": "dielectric response", "method": {"name": "r²SCAN+U (U = 1 eV on V) finite displacements for the vibrations and the Born charges, by forces and Berry phases, and HSE06 perturbation theory for the electronic permittivity, at 0 K, in its magnetic order", "program": "dft", "known_error": "In our tests of this method on magnetic insulators in which HSE06 gave a value, most of them with a U, the electronic permittivity was typically 5% from the measured one (12 crystals, whose mean errors reached 10%), and the static one typically 7% (15, many measured at room temperature, whose mean errors reached 21%)."}, "notes": ["Perturbation theory here doesn't take r²SCAN with spin, so the electronic permittivity is HSE06's, on the same structure.", "The indices and the reflectance, at normal incidence, hold well below the gap and above the vibrations, and the polarisability is by Clausius and Mossotti's relation. A single permittivity is a mean over directions, and the single index and the reflectance follow from the mean electronic permittivity. The principal indices are listed lowest first, and the birefringence is their spread.", "Tensors have x along a and y in the plane of a and b, and a Born tensor is that of the atom at its site's listed position, with a row for each direction of the field. An element's sites are numbered in the structure's order.", "The listed frequencies are harmonic, at Γ and transverse, with each degenerate set given once, and a negative one is imaginary. Stability away from Γ wasn't calculated.", "The remaining notes are on the crystal's structure and ground state.", "r²SCAN+U can choose the wrong magnetic order, or give one to a crystal that really has none.", "A U can give moments to a compound with one d electron that really has none, as it does the metal SrVO₃, and VO₂, whose ions really pair."], "caution": "Some of these results are doubtful; see the notes after them.", "structure": {"cell": {"a": 5.568, "b": 4.684, "c": 5.591, "beta": 111.69}, "sites": [["Zr", "2a", 0, 0, 0], ["V", "2d", 0.5, 0, 0.5], ["O", "4e", 0.1617, 0.1743, 0.3641], ["O", "4e", 0.3677, 0.7141, 0.66]], "relaxed_in": "r²SCAN+U (U = 1 eV on V)", "starting_structure": "a calculated one from the Alexandria database"}, "values": {"static_permittivity": null, "electronic_permittivity": 5.79, "ionic_permittivity": null, "refractive_index": 2.41, "principal_refractive_indices": [2.364, 2.417, 2.439], "birefringence": 0.074, "reflectance_below_the_gap": 0.171, "electronic_polarisability_Å3_per_formula_unit": 9.95, "static_permittivity_tensor": null, "electronic_permittivity_tensor": [[5.65, 0, -0.13], [0, 5.84, 0], [-0.13, 0, 5.89]], "born_charges_e": [{"site": "Zr", "mean": 6.3, "tensor": [[6.51, 0.88, 0.85], [0.22, 6.17, -0.87], [0.27, 0.02, 6.21]]}, {"site": "V", "mean": 6.46, "tensor": [[6.21, 0.95, -0.71], [1.47, 6.78, -0.43], [-0.62, -1.34, 6.4]]}, {"site": "O1", "mean": -3.08, "tensor": [[-3.31, 1.36, -0.35], [1.24, -2.93, -0.68], [-0.39, -0.56, -3.01]]}, {"site": "O2", "mean": -3.29, "tensor": [[-3.05, -1.56, 0.28], [-1.81, -3.54, 1.08], [0.56, 1.49, -3.3]]}], "infrared_active_frequencies_cm-1": [-212, -192, 65, 79, 142, 158, 177, 197, 229, 269, 318, 355, 374, 393, 415, 434, 449, 475, 488, 550, 551], "permittivity_that_each_adds": null, "other_optical_frequencies_cm-1": [135, 279, 285, 404, 409, 435, 461, 496, 582, 652, 684, 794], "highest_polar_longitudinal_frequency_cm-1": 828}, "ground_state": {"method": "r²SCAN+U", "program": "dft", "energy_above_hull_meV_per_atom": 92, "magnetic_order": "antiferromagnetic"}, "notes_on_the_results": {"notes": ["The static permittivity is too unsure to count as a result. A vibration at Γ is imaginary, at 212i cm⁻¹, so in r²SCAN+U the crystal would distort, unless zero-point motion or heat holds it. The ions' response holds only at a minimum. Moving the atoms along the vibration at 212i cm⁻¹ would lower the space group to Pc. From the electrons and the real vibrations alone, the static permittivity would be 24.8 along b, and from 20.7 to 121 in the plane of a and c, with a mean of 55.4. That leaves out a polar vibration that came out imaginary or at zero, so a real crystal's value may be far higher for a field along that vibration's dipole.", "The lowest optical vibration's kinetic energy is 47% V and 46% O, and the highest one's 100% O.", "By site, the lowest vibration's kinetic energy is 47% V, 35% O2 and 11% O1.", "Where the gap without exact exchange is narrow or closed, as it is here, HSE06's electronic permittivity can be far off.", "The structure's symmetry forbids piezoelectricity.", "For comparison, the crystal was relaxed again and calculated wholly in PBEsol, with a U of 2.4 eV on V. Its volume there is 0.8% smaller. Its gap on the k-mesh is then 0.82 eV. That gives a mean electronic permittivity of 7.47 and no firm static one, with the lowest vibration at 185i cm⁻¹. That relaxation, and any run in PBEsol with phonons or Berry phases, count in this record's times, but not in its values.", "The remaining notes are on the crystal's structure and ground state.", "Another structure of this formula, one from Alexandria in space group P2/c, lies 86 meV per atom below the crystal."]}, "run_times": {"this_property": ["r²SCAN+U finite-difference Γ-point phonons with their ground state (24 atoms, 105 k-points, spin-polarised): 40 min on 16 vCPUs (Intel Xeon).", "r²SCAN+U single point with Berry-phase polarisation, 19 runs (24 atoms, 224 k-points, spin-polarised): 43 s to 3.4 min each on 16 vCPUs (Intel Xeon), summing to 47 min.", "HSE06 single point (24 atoms, 36 k-points, spin-polarised): 9.8 min on 16 vCPUs (Intel Xeon).", "HSE06 DFPT permittivity and Born charges with their ground state (24 atoms, 36 k-points, further k-points of its own for the field's response, spin-polarised): 15 min on 32 vCPUs (Intel Xeon).", "PBEsol+U single point, 4 runs (24 atoms, spin-polarised): from 13 s (24 k-points, light settings) to 22 s (32 k-points) on 4 vCPUs, summing to 69 s.", "PBEsol+U single point, 2 runs (24 atoms, spin-polarised): 16 s (144 k-points) and 24 s (192 k-points) on 16 vCPUs.", "PBEsol+U search for the lowest filling of the orbitals, 2 runs (24 atoms, spin-polarised, light settings): 9 s (12 k-points) and 62 s (8 k-points) on 4 vCPUs (Intel Xeon).", "PBEsol+U relaxation (24 atoms, 64 k-points, spin-polarised, 6 steps): 39 s on 16 vCPUs (Intel Xeon).", "PBEsol+U single point with band energies, 2 runs (24 atoms, 144 k-points, spin-polarised): 20 s (bands at 40 k-points) and 39 s (bands at 154 k-points) on 16 vCPUs (AMD EPYC).", "PBEsol+U DFPT Γ-point phonons, permittivity and Born charges with their ground state (24 atoms, 105 k-points, further k-points of its own for the field's response, spin-polarised): 9.9 min on 16 vCPUs (Intel Xeon).", "Together these used 37 vCPU-hours."]}}